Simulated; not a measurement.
{"material": "amorphous SiO₂/largely crystalline HfO₂ with an oxide layer of 75% Ta and 25% Cs", "family": "dipole layers between amorphous silica and largely crystalline hafnia", "design": {"dopant": "Ta", "codopant": "Cs", "share": 25}, "added_cations_1e14_per_cm2": {"Cs": 1.81, "Ta": 5.44}, "method": "Learned potentials made this structure. NEP89 quenched the two films, and PET-MAD relaxed them, and then, with every mass set to 25 u, melted the middle of the stack at 5000 K, held it at 3200 K for 4.5 ps, cooled it to 1400 K in 9 ps and then to 100 K, and relaxed it. r²SCAN at 500 eV (PAW, Γ point, dipole correction) then relaxed it for up to 12 steps, towards 0.12 eV/Å. Atoms tagged 0 stayed where the potentials put them, and those tagged 2 moved as one body. The undoped stacks' and crystalline oxides' values were calculated beforehand in the DFT code, with the same PAW files. A threshold shift is the vacuum step of a blank, which is the same stack with a layer of HfO₂, less this stack's.", "check_against_measurements": "This method missed its check: for six elements, differences between mean shifts were 0.32 V off, where 0.25 was allowed and predicting no change gives 0.44. That supports a large change's direction, and not its size. The other quantities are unchecked. No measured shift was compared for Cs.", "limits": "There is no silicon channel, gate metal or fixed charge, and the layer was put at the interface by hand. The potentials have no explicit long-range electrostatics. PET-MAD's energies favour large dipoles more than r²SCAN's do, so it probably exaggerates differences between layers. The slab's free faces can set its gap. The melt's height is fixed by an assumed volume for each oxide, which the added thickness mostly repeats.", "note": "This is one small glass. Its step scatters from glass to glass by 0.6 to 1.2 V, depending on the layer, so only the mean of many is a prediction. A state's shares are as the DFT code divides it among the atoms, and another division would give other shares.", "zero_of_the_shifts": "The blank only adds HfO₂ to HfO₂, which should shift nothing, yet its vacuum step lies 0.26 ± 0.05 V from that of the stack with no layer, for an unknown cause. So the zero of these shifts is unsure by about that much, and those from the blank were mostly more negative than the measured ones.", "threshold_shift_of_all_cells_V": {"mean": -0.837, "standard_error": 0.093, "cells": 128, "mean_from_the_stack_with_no_layer": -0.572}, "r2SCAN": {"vacuum_step_hafnia_less_silica_eV": -0.001, "slab_gap_eV": 3.327, "highest_filled_state_shares": {"O": 0.95, "Si": 0.0, "Hf": 0.05, "Ta": 0.0, "Cs": 0.0}, "lowest_empty_state_shares": {"O": 0.34, "Si": 0.0, "Hf": 0.07, "Ta": 0.59, "Cs": 0.0}, "threshold_shift_V": -1.492, "largest_force_left_eV_per_angstrom": 0.119, "dopants": {"Cs": {"effective_coordination_number": 9.07, "oxygen_bond_angstrom": 3.255, "share_of_its_oxygens_on_Si": 0.39, "share_of_its_oxygens_on_Hf": 0.44}, "Ta": {"effective_coordination_number": 4.69, "oxygen_bond_angstrom": 1.922, "share_of_its_oxygens_on_Si": 0.12, "share_of_its_oxygens_on_Hf": 0.73}}, "Si_O_Si_bridges": 45, "oxygens_on_one_Si": 6, "O_O_bonds": 0}, "HSE06_on_that_structure": {"vacuum_step_hafnia_less_silica_eV": -0.041, "slab_gap_eV": 4.365}, "structure_from_the_learned_potentials": {"cell_angstrom": [10.5, 10.5, 30.0], "elements": "O Si Si O O Si Si O O Si O O Si O O O O O Si O O O O O O O O O Si O O Si O O O Si Si O O O Si O O O Si O O Si O O Si Si Si O Si O O O O Si O O Si Si Si O Si Si O O O O Hf Hf O Hf Hf O O O Hf Hf O O O O O O O O O O Hf O O O Hf Hf Hf O O O O O O Hf O Hf O O O O O O O O O Hf Hf Hf O O O Hf O O O Hf O O Hf Hf Hf O O Hf O O Hf O O Hf O Hf Ta Ta O O O Ta O Ta O Ta Cs O O O Cs O O O O Ta O O O O", "tags": "100010111110100100110000101010101110111100001000010111000110101000100110121112112212122212122221121221112221121211222221211111121211212222111122111111111111111111111111", "positions_angstrom": [[10.164, 0.022, 10.112], [2.773, 7.508, 6.174], [5.548, 6.995, 6.978], [3.584, 1.217, 7.919], [2.841, 0.784, 10.44], [3.217, 6.475, 8.685], [10.397, 4.958, 10.644], [2.853, 2.682, 12.223], [4.866, 9.916, 9.541], [6.206, 9.687, 10.469], [8.194, 2.401, 9.537], [2.497, 7.604, 7.774], [2.481, 1.11, 11.997], [8.548, 8.969, 6.016], [0.393, 4.509, 6.753], [10.226, 8.891, 12.177], [6.854, 7.806, 7.49], [10.115, 5.268, 9.116], [4.094, 0.833, 9.4], [6.517, 8.148, 10.885], [9.142, 8.653, 8.587], [6.147, 5.694, 6.217], [2.276, 0.732, 5.787], [8.913, 0.657, 7.554], [1.249, 4.08, 10.712], [10.33, 0.14, 5.409], [0.907, 0.828, 12.24], [8.212, 4.478, 7.46], [10.119, 10.467, 11.755], [4.796, 1.503, 5.637], [9.146, 4.165, 11.256], [2.027, 4.667, 6.707], [3.114, 6.741, 10.262], [5.918, 10.154, 12.032], [5.155, 1.988, 9.872], [0.05, 9.358, 9.007], [5.295, 3.585, 9.624], [3.343, 0.354, 13.108], [7.299, 9.143, 16.478], [2.029, 7.773, 12.308], [6.69, 4.342, 6.917], [7.545, 0.778, 5.293], [4.416, 7.71, 6.022], [2.776, 3.269, 6.297], [7.916, 1.492, 13.444], [5.593, 3.934, 8.06], [2.401, 5.958, 5.739], [9.656, 5.201, 7.568], [9.346, 6.672, 6.958], [7.484, 2.579, 12.283], [8.824, 0.057, 6.021], [2.723, 4.016, 11.351], [0.658, 7.818, 11.429], [0.886, 8.276, 9.895], [1.202, 10.078, 6.114], [2.55, 5.073, 8.195], [4.798, 6.534, 8.339], [0.034, 6.324, 11.501], [3.918, 4.159, 10.256], [6.364, 1.635, 6.05], [6.54, 4.148, 10.507], [6.475, 1.238, 7.632], [7.863, 3.269, 10.883], [3.366, 1.736, 6.404], [7.773, 1.135, 8.616], [0.888, 9.844, 7.705], [3.205, 6.759, 11.871], [8.456, 7.984, 7.282], [6.737, 3.186, 5.805], [2.89, 5.25, 12.394], [7.385, 10.483, 9.702], [1.851, 8.677, 5.521], [6.329, 0.668, 19.342], [4.702, 2.275, 24.281], [9.966, 4.804, 20.972], [8.171, 3.564, 20.473], [5.422, 2.818, 17.19], [2.95, 1.126, 24.705], [3.014, 9.939, 21.079], [0.068, 9.126, 16.151], [2.948, 10.192, 23.178], [6.454, 10.19, 23.176], [9.844, 2.258, 20.957], [4.701, 3.528, 22.699], [8.219, 10.232, 18.999], [6.453, 8.818, 24.646], [9.951, 8.817, 24.657], [8.212, 8.78, 22.695], [4.435, 5.364, 19.311], [2.949, 6.379, 24.706], [9.114, 7.692, 18.187], [4.701, 0.803, 22.89], [9.949, 4.937, 23.182], [8.201, 6.055, 22.886], [6.452, 1.126, 24.704], [6.511, 1.041, 14.093], [1.006, 3.475, 20.672], [4.701, 7.525, 24.278], [2.834, 6.188, 18.277], [1.193, 8.779, 22.695], [8.203, 3.53, 22.697], [6.232, 6.896, 17.547], [6.474, 4.763, 21.065], [6.75, 1.359, 17.363], [1.2, 0.806, 22.889], [2.948, 4.938, 23.184], [4.7, 6.052, 22.891], [9.923, 0.934, 19.443], [1.652, 1.592, 16.458], [6.452, 3.567, 24.652], [6.091, 10.074, 20.988], [8.203, 0.806, 22.886], [2.934, 7.668, 19.76], [10.283, 10.127, 20.939], [1.2, 3.528, 22.702], [2.947, 8.818, 24.646], [6.451, 6.377, 24.705], [8.203, 2.273, 24.28], [6.451, 4.939, 23.181], [4.885, 3.533, 20.425], [4.702, 8.778, 22.695], [10.254, 3.696, 16.644], [2.94, 4.009, 20.961], [4.684, 0.467, 14.525], [8.741, 2.573, 18.76], [1.147, 9.928, 18.672], [8.306, 5.421, 19.189], [8.202, 7.525, 24.277], [6.033, 7.293, 20.347], [9.947, 3.565, 24.656], [1.36, 8.923, 20.554], [5.186, 8.492, 16.8], [1.198, 7.526, 24.279], [5.133, 9.504, 18.578], [9.948, 6.374, 24.707], [9.951, 10.187, 23.18], [9.951, 1.122, 24.707], [1.198, 6.054, 22.891], [4.661, 8.721, 20.539], [6.65, 2.179, 20.661], [0.167, 7.288, 20.487], [8.501, 2.48, 16.632], [2.951, 3.568, 24.657], [1.2, 2.272, 24.284], [10.129, 6.237, 19.13], [8.859, 9.337, 17.356], [0.996, 4.67, 18.979], [6.982, 3.678, 16.24], [4.407, 2.016, 15.68], [6.374, 5.935, 19.122], [7.406, 7.416, 13.519], [6.055, 8.316, 12.843], [9.754, 0.693, 17.259], [1.352, 3.203, 17.445], [5.7, 4.581, 13.816], [8.801, 0.452, 12.532], [6.26, 3.966, 18.756], [4.649, 2.0, 19.004], [10.028, 6.402, 14.789], [8.795, 2.037, 14.675], [5.28, 9.0, 14.686], [1.186, 2.13, 19.07], [0.928, 6.763, 17.823], [1.445, 10.234, 16.835], [2.877, 4.239, 17.182], [3.178, 9.815, 16.277], [3.732, 7.166, 16.89], [4.584, 7.129, 12.584]]}, "structure_after_r2SCAN": {"cell_angstrom": [10.5, 10.5, 30.0], "elements": "O Si Si O O Si Si O O Si O O Si O O O O O Si O O O O O O O O O Si O O Si O O O Si Si O O O Si O O O Si O O Si O O Si Si Si O Si O O O O Si O O Si Si Si O Si Si O O O O Hf Hf O Hf Hf O O O Hf Hf O O O O O O O O O O Hf O O O Hf Hf Hf O O O O O O Hf O Hf O O O O O O O O O Hf Hf Hf O O O Hf O O O Hf O O Hf Hf Hf O O Hf O O Hf O O Hf O Hf Ta Ta O O O Ta O Ta O Ta Cs O O O Cs O O O O Ta O O O O", "tags": "100010111110100100110000101010101110111100001000010111000110101000100110121112112212122212122221121221112221121211222221211111121211212222111122111111111111111111111111", "positions_angstrom": [[10.296, 0.074, 10.038], [2.773, 7.508, 6.174], [5.548, 6.995, 6.978], [3.584, 1.217, 7.919], [2.857, 0.825, 10.412], [3.217, 6.475, 8.685], [10.41, 4.944, 10.638], [2.864, 2.69, 12.236], [4.882, 9.932, 9.528], [6.228, 9.695, 10.439], [8.182, 2.414, 9.524], [2.497, 7.604, 7.774], [2.569, 1.102, 11.994], [8.548, 8.969, 6.016], [0.393, 4.509, 6.753], [10.239, 8.892, 12.115], [6.854, 7.806, 7.49], [10.115, 5.268, 9.116], [4.112, 0.849, 9.394], [6.619, 8.136, 10.683], [9.142, 8.653, 8.587], [6.147, 5.694, 6.217], [2.276, 0.732, 5.787], [8.913, 0.657, 7.554], [1.253, 4.052, 10.69], [10.33, 0.14, 5.409], [1.015, 0.75, 12.261], [8.212, 4.478, 7.46], [10.24, 10.464, 11.665], [4.796, 1.503, 5.637], [9.16, 4.159, 11.248], [2.027, 4.667, 6.707], [3.102, 6.732, 10.25], [5.964, 10.036, 12.027], [5.178, 1.997, 9.87], [0.05, 9.358, 9.007], [5.302, 3.596, 9.63], [3.516, 0.347, 13.013], [8.205, 8.913, 15.927], [2.06, 7.798, 12.286], [6.69, 4.342, 6.917], [7.545, 0.778, 5.293], [4.416, 7.71, 6.022], [2.776, 3.269, 6.297], [8.182, 1.459, 13.285], [5.593, 3.934, 8.06], [2.401, 5.958, 5.739], [9.656, 5.201, 7.568], [9.346, 6.672, 6.958], [7.493, 2.586, 12.285], [8.824, 0.057, 6.021], [2.719, 4.008, 11.349], [0.682, 7.802, 11.414], [0.877, 8.246, 9.87], [1.202, 10.078, 6.114], [2.55, 5.073, 8.195], [4.798, 6.534, 8.339], [0.08, 6.303, 11.498], [3.919, 4.159, 10.255], [6.364, 1.635, 6.05], [6.545, 4.166, 10.505], [6.475, 1.238, 7.632], [7.863, 3.28, 10.882], [3.366, 1.736, 6.404], [7.773, 1.135, 8.616], [0.888, 9.844, 7.705], [3.208, 6.755, 11.856], [8.456, 7.984, 7.282], [6.737, 3.186, 5.805], [2.862, 5.256, 12.379], [7.408, 10.493, 9.692], [1.851, 8.677, 5.521], [7.285, 0.531, 18.902], [5.677, 2.127, 23.741], [10.919, 4.664, 20.426], [9.101, 3.394, 19.968], [6.238, 2.612, 16.763], [3.926, 0.979, 24.165], [3.964, 9.781, 20.52], [0.81, 8.934, 15.65], [3.924, 10.045, 22.638], [7.429, 10.043, 22.636], [10.839, 2.115, 20.435], [5.676, 3.38, 22.159], [9.147, 10.086, 18.515], [7.429, 8.67, 24.106], [10.927, 8.669, 24.117], [9.188, 8.632, 22.154], [5.38, 5.053, 18.582], [3.924, 6.231, 24.166], [9.956, 7.53, 17.737], [5.677, 0.656, 22.35], [10.924, 4.789, 22.642], [9.176, 5.908, 22.346], [7.428, 0.978, 24.164], [6.998, 0.805, 14.092], [1.972, 3.344, 20.124], [5.676, 7.378, 23.738], [3.715, 6.035, 17.761], [2.168, 8.632, 22.154], [9.179, 3.382, 22.157], [7.23, 6.59, 16.913], [7.413, 4.633, 20.528], [7.605, 1.206, 16.896], [2.176, 0.659, 22.349], [3.923, 4.791, 22.644], [5.675, 5.905, 22.351], [10.876, 0.78, 18.942], [2.315, 1.554, 15.824], [7.428, 3.42, 24.112], [7.063, 9.859, 20.466], [9.179, 0.659, 22.346], [3.876, 7.452, 19.29], [11.246, 9.98, 20.425], [2.175, 3.38, 22.162], [3.922, 8.671, 24.106], [7.426, 6.23, 24.165], [9.179, 2.126, 23.74], [7.426, 4.792, 22.641], [5.832, 3.357, 19.96], [5.678, 8.63, 22.154], [10.967, 3.643, 16.189], [3.9, 3.935, 20.428], [5.071, 0.279, 14.236], [9.616, 2.338, 18.298], [1.978, 9.819, 18.132], [9.253, 5.212, 18.632], [9.178, 7.378, 23.737], [6.892, 7.066, 19.691], [10.922, 3.418, 24.116], [2.305, 8.768, 20.018], [6.209, 8.257, 16.395], [2.173, 7.379, 23.739], [6.072, 9.347, 18.081], [10.923, 6.226, 24.166], [10.927, 10.04, 22.64], [10.926, 0.975, 24.167], [2.174, 5.906, 22.35], [5.601, 8.54, 20.026], [7.584, 1.997, 20.248], [1.055, 7.171, 20.036], [9.26, 2.383, 16.201], [3.926, 3.42, 24.117], [2.176, 2.125, 23.744], [11.044, 6.114, 18.676], [9.718, 9.16, 16.878], [1.928, 4.562, 18.452], [7.724, 3.561, 15.78], [5.023, 1.884, 15.386], [7.31, 5.673, 18.54], [7.494, 6.884, 13.152], [6.271, 8.039, 12.624], [10.605, 0.546, 16.72], [2.132, 3.139, 16.849], [5.528, 4.518, 13.857], [8.845, 0.488, 12.173], [7.29, 3.681, 18.34], [5.556, 1.822, 18.587], [9.852, 6.093, 14.676], [9.376, 1.937, 14.252], [5.888, 8.834, 14.408], [2.093, 2.039, 18.473], [1.829, 6.709, 17.397], [2.096, 10.189, 16.278], [3.604, 4.217, 16.49], [3.821, 9.815, 15.709], [4.657, 7.049, 16.429], [4.636, 7.09, 12.474]]}, "run_times": ["melt and quench of 2 cells with the learned potential PET-MAD, 64 runs (168 atoms): 2,110 to 6,771 s each on 4 vCPUs (AMD EPYC, Intel Xeon).", "r²SCAN relaxation, 128 runs (168 atoms): 144 to 1,174 s each on 16 vCPUs (AMD EPYC, Intel Xeon).", "HSE06 single point, 4 runs (168 atoms): 467 to 1,101 s each on 16 vCPUs (AMD EPYC)."]}